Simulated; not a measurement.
{"formula": "Mg2FeB6", "space_group": "Pbam", "property": "orbital make-up of the electronic states", "method": {"name": "r²SCAN, with Löwdin's projections of the states", "program": "our DFT code", "known_error": "In our tests on 61 crystals, our DFT code and VASP agreed within 0.05 eV on a centre and 1 point on a share nine times in ten, but another choice of orbitals often changes a share by 10 to 60% of itself, and typically moves a centre by 0.1 eV, or by 0.3 for an early metal's d and 0.7 for a metal's p."}, "notes": ["Our DFT code projects the states on free atoms' orbitals, made orthogonal by Löwdin's method, and our own script averages over energy, so counts and shares are approximate.", "A shell's centre is the mean energy of the middle 80% of its filled states, over all its element's atoms, and its marks are the means around their 10% and 90% points. Its count includes its share of the bonds, so a formally empty shell has one too.", "Energies are from the Fermi level, and states are counted down to −12 eV, or −17 for B 2p. A shell may have gaps between its marks, so its centre is a mean and needn't be a level. Weight in a distant band can pull a mark far out, and the centre too.", "Densities of states are of both spins, and are converged to about 5%, except beside narrow peaks and in dips. Those at the Fermi level are averaged over about 0.1 eV, so beside a steep edge they take in its tail.", "The rest of the states lies in shells that aren't named, such as most elements' outer s, or in no orbital, as between the atoms. Most metals' empty p shells aren't projected on, so their neighbours' counts and shares take in part of that weight.", "The remaining notes are on the crystal's structure and ground state.", "r²SCAN puts the magnetic metals Cr, Fe and Co too low in energy beside many of their compounds, so one that has been made can seem unstable, most of all where that element is among its competing phases.", "r²SCAN can give a metal moments that are too large, or that the real one lacks, and can choose the wrong order."], "structure": {"cell": {"a": 8.781, "b": 10.976, "c": 3.267}, "sites": [["Mg", "4g", 0.0572, 0.1325, 0], ["Mg", "4g", 0.1719, 0.4142, 0], ["Fe", "4g", 0.1422, 0.6806, 0], ["B", "4h", 0.0174, 0.2891, 0.5], ["B", "4h", 0.0556, 0.5658, 0.5], ["B", "4h", 0.0956, 0.9739, 0.5], ["B", "4h", 0.1314, 0.8172, 0.5], ["B", "4h", 0.2048, 0.238, 0.5], ["B", "4h", 0.2469, 0.081, 0.5]], "relaxed_in": "r²SCAN", "starting_structure": "a calculated one from the Open Quantum Materials Database"}, "values": {"filled_shells": {"Fe 3d": {"electrons_per_atom": 6.8, "centre_eV": -1.92, "lower_mark_eV": -4.9, "upper_mark_eV": -0.5}, "B 2p": {"electrons_per_atom": 2.8, "centre_eV": -4.25, "lower_mark_eV": -9.4, "upper_mark_eV": -1.1}}, "states_at_the_fermi_level_per_eV_per_atom": 0.2, "mean_states_per_eV_per_atom_in_ranges_from_the_fermi_level": {"−1.5 to 0 eV": 0.42, "−0.3 to 0 eV": 0.24, "0 to 0.3 eV": 0.19, "0 to 1.5 eV": 0.15}, "shares_at_the_fermi_level_percent": {"B 2p": 53, "Fe 3d": 43, "the rest": 4}, "states_at_the_fermi_level_per_eV_per_atom_of_its_element": {"Fe 3d": 0.76, "B 2p": 0.16}}, "ground_state": {"method": "r²SCAN", "program": "our DFT code", "energy_above_hull_meV_per_atom": 1, "magnetic_order": "antiferromagnetic"}, "notes_on_the_results": {"notes": ["Within 1.5 eV of the Fermi level the density of states, per eV and atom and averaged over about 0.1 eV, is highest (0.53) at −1.10 eV. Within 1.5 eV of the Fermi level it is lowest (0.070) at +1.10 eV."]}, "run_times": {"this_property": ["Our DFT code, r²SCAN single point with density of states (36 atoms, 176 k-points, 960-point k-mesh for the density of states, spin-polarised): 20 min on 16 vCPUs (Intel Xeon)."]}}